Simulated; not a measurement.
{"formula": "SrCaAu4", "space_group": "P6/mmm", "property": "optical response and colour of a metal", "method": {"name": "r²SCAN", "program": "dft", "known_error": "In our tests on 21 metals, its reflectance near 633 nm missed the measured one by 4 percentage points in the median, but by 19 to 28 in copper, TiN and AuAl₂, and in an earlier test by 38 in VN."}, "notes": ["The spectrum is that of independent particles, without local fields or spin–orbit coupling. The free electrons' damping isn't calculated, but taken as 0.1 eV. The transitions between bands are smeared by 0.1 eV, and their lifetimes, which would smooth peaks and dips, are left out.", "A reflectance is a flat surface's at normal incidence, and the colour is that of its mirror reflection in daylight. They and ε are means over polarisations. The film is free-standing and has that mean ε, and the sunlight is AM1.5G. The sphere is far smaller than the wavelength, and a value for a range is a mean over photon energy. The dip is the lowest clear local minimum from 390 to 750 nm, and its place is only rough.", "r²SCAN puts the filled d bands of Au too high, so any transitions from them begin too low, in a true metal by some tenths of an eV.", "The lowest plasmon is taken as the first energy at which ε₁ rises through zero with an ε₂ under 2, or under 5 if that zero is sharp. The strongest peak of energy loss can lie far higher."], "caution": "The crystal's structure or ground state is in some doubt; see the notes after the results.", "structure": {"cell": {"a": 4.724, "c": 7.453}, "sites": [["Sr", "1a", 0, 0, 0], ["Ca", "1b", 0, 0, 0.5], ["Au", "4h", "1/3", "2/3", 0.2738]], "relaxed_in": "r²SCAN", "starting_structure": "a guess, made by putting other elements into another crystal's structure, and relaxing or resizing it with learned potentials"}, "values": {"unscreened_plasma_energy_of_free_electrons_eV": 5.39, "least_unscreened_plasma_energy_over_polarisations_eV": 4.08, "polarisation_of_plasmon_and_onset": "across c", "lowest_plasmon_eV": 7.9, "interband_onset_eV": null, "reflectance_percent": {"450 nm": 41, "550 nm": 51, "633 nm": 46, "650 nm": 45}, "permittivity_at_633_nm": {"ε1": -4.8, "ε2": 12}, "dip_in_reflectance": {"wavelength_nm": 400, "reflectance_percent": 34}, "interband_ε2": {"0.5 eV": 32, "0.75 eV": 6.7, "1 eV": 3.0, "1.25 eV": 3.2, "1.5 eV": 11, "2 eV": 11, "3 eV": 8.3, "5 eV": 4.2}, "plasmonic_quality_−ε1/ε2_at_633_nm": 0.4, "colour_CIELAB": {"L*": 76, "a*": -8, "b*": 8, "C*": 11}, "sunlight_absorbed_by_an_opaque_piece_percent": 42, "daylight_through_a_10_nm_film_percent": 46, "width_of_hyperbolic_range_eV": 0.25, "absorption_of_a_small_sphere_in_water_um2_per_um3": {"400 to 700 nm": 24, "700 to 1350 nm": 14}, "mean_interband_ε2_from_800_to_2500_nm": 7.5}, "ground_state": {"method": "r²SCAN", "program": "dft", "energy_above_hull_meV_per_atom": 5, "magnetic_order": "none"}, "notes_on_the_results": {"notes": ["The free electrons' plasma energy is 5.39 eV (5.9 across c and 4.1 along c). The plasmon is given for light polarised across c, where the crystal conducts best. That polarisation's ε₁ first rises through zero at 1.37 eV, but with an ε₂ of 8.9 that is too damped to count as a plasmon. The lowest zero that is sharp, or has little loss, is the plasmon at 7.90 eV. By axis, the lowest plasmons are: 7.90 eV (a zero at 1.37 eV is too damped) across c and 1.64 eV along c.", "Up to 8 eV, the mean ε₂ of the transitions between bands has local peaks of 15 at 1.7 eV and 8.7 at 4.0 eV. For light polarised across c, the ε₂ of the transitions between bands is already over 1 at 0.3 eV, the lowest energy that is looked at, so no onset is given. A clear window, in which it stays under 1 just above the plasmon, is looked for only where the plasmon lies under 5 eV.", "At 633 nm, by axis, ε is −9.1 + 18i across c and 3.7 + 1.1i along c. Depending on the polarisation, it reflects 64% across c and 11% along c, a contrast of 52 points by the unrounded values.", "Between 0.5 and 5 eV, a small sphere of it in water absorbs with its most prominent peak at 1.43 eV, where its cross-section for each volume is 34 μm² per μm³ and ε is −3.4 + 1.9i for the polarisation that absorbs most. By 5 eV that cross-section has risen further, to 101. The sphere's plasmon needs ε₁ near −3.5 and a small ε₂.", "From 2.38 eV to 2.63 eV the crystal is hyperbolic: ε₁ is negative for one polarisation and positive for another, and in both larger in size than ε₂. The loss matters least at 2.52 eV, where ε is −6.5 + 5.6i across c and 10 + 4.5i along c. Its lower end is set by the negative ε₁, and just beyond it ε is −8.3 + 8.3i across c. Its upper end is set by the negative ε₁, and just beyond it ε is −4.3 + 4.3i across c.", "The remaining notes are on the crystal's structure and ground state.", "Learned potentials relaxed some other structures of this formula and put them higher, and DFT didn't calculate them, so one may still be lower."]}, "run_times": {"this_property": ["r²SCAN single point with independent-particle optics (6 atoms, 486 k-points, 101 bands, k·p interpolation between the k-points): 70 s on 4 vCPUs (AMD EPYC)."]}}